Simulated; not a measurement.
{"formula": "Zn2Sn2SbP3", "space_group": "C2", "property": "surface energy and band edges", "of": {"face": "(1 0 0)", "terminations": ["half a plane of Sn, with Zn at 0.08 Å beneath it as cut", "half a plane of Sn, with SbP at 1.49 Å beneath it as cut"]}, "method": {"name": "r²SCAN+rVV10 on a slab", "program": "dft"}, "notes": ["The cut leaves half of one plane on each side, and a face that ends in a whole plane can have very different values.", "The cut breaks 4.5 Sn–P (2.52 to 2.55 Å), 3.0 Zn–P (2.37 Å), 3.0 Zn–Sb (2.61 Å) and 1.5 Sn–Sb (2.75 Å) bonds per nm², for the two new faces together.", "The slab's two sides differ, so its energy and stress are their means, and any pair of numbers is in the order of the terminations.", "The slab is bare and stoichiometric. A learned potential (PET-OMat) chose its cut.", "The values leave out spin–orbit coupling.", "The remaining notes are on the crystal's structure and ground state.", "Without spin–orbit coupling, a narrow gap in r²SCAN+rVV10 of a compound of Sb, Te, Hg or Tl can be too wide as well as too narrow."], "caution": "Some of these results are doubtful; see the notes after them.", "structure": {"cell": {"a": 12.957, "b": 5.784, "c": 5.799, "beta": 116.56}, "sites": [["Zn", "4c", 0.1353, 0, 0.8619], ["Sn", "4c", 0.1284, 0.5349, 0.3912], ["Sb", "2a", 0, 0.2332, 0], ["P", "2b", 0, 0.7947, 0.5], ["P", "4c", 0.25, 0.2703, 0.7678]], "relaxed_in": "r²SCAN+rVV10", "starting_structure": "a calculated one from the Open Quantum Materials Database", "slab": {"atoms": 64, "thickness_A": 23.2, "surface_cell": {"a": 8.19, "b": 8.19, "gamma": 89.8}}}, "values": {"mean_surface_energy_J_per_m2": null, "ionisation_energy_eV": null, "electron_affinity_eV": null}, "ground_state": {"method": "r²SCAN+rVV10", "program": "dft", "energy_above_hull_meV_per_atom": 32, "magnetic_order": "none"}, "notes_on_the_results": {"notes": ["As cut, the slab has an electric field inside, from a polar cut or from charge that passes between its sides, and it wasn't relaxed. Another termination of this face needn't have one. Such a field tilts a slab's levels, and makes its energy depend on its thickness. So its figures are unreliable, and none is given as a value."], "on_the_method": {"known_error": "None applies, since it gives no value."}}, "run_times": {"this_property": ["The learned potential PET-OMat, first guess at the structure, which DFT may not use (8 atoms): 10 s on 4 vCPUs (AMD EPYC).", "The learned potential PET-OMat, screening and relaxations of candidate slabs, 3 runs (at most 128 atoms): from 56 s (1 face) to 3.3 min (15 faces) on 16 vCPUs (Intel Xeon), summing to 5.2 min.", "r²SCAN+rVV10 single point, 31 runs: from 12 s (16 atoms, 90 k-points) to 4.1 min (32 atoms, 80 k-points, cell with vacuum) on 16 vCPUs, summing to 35 min.", "r²SCAN+rVV10 single point, 5 runs: from 25 s (8 atoms, 140 k-points) to 79 s (48 atoms, 15 k-points, cell with vacuum) on 4 vCPUs, summing to 4.0 min.", "r²SCAN+rVV10 relaxation in a fixed cell (24 atoms, 16 k-points, cell with vacuum, 8 steps): 3.0 min on 4 vCPUs (Intel Xeon 6975P-C).", "r²SCAN+rVV10 relaxation in a fixed cell (24 atoms, 42 k-points, cell with vacuum, 4 steps): 6 s on one H100 GPU.", "r²SCAN+rVV10 relaxation in a fixed cell, 10 runs (cell with vacuum): from 22 s (24 atoms, 16 k-points, 4 steps) to 7.4 min (64 atoms, 12 k-points, 10 steps) on 16 vCPUs, summing to 22 min.", "HSE06 single point with band energies (8 atoms, 75 k-points, bands at 3 k-points): 18 s on 16 vCPUs (AMD EPYC).", "r²SCAN+rVV10 single point with band energies, 2 runs (8 atoms, bands at 1 k-point): 14 s (75 k-points) and 21 s (5×5×5 k-mesh) on 4 vCPUs (Intel Xeon).", "r²SCAN+rVV10 single point with band energies, 3 runs (64 atoms, cell with vacuum): from 91 s (15 k-points, bands at 18 k-points) to 4.6 min (15 k-points, bands at 22 k-points) on 16 vCPUs, summing to 10 min.", "HSE06 single point, 5 runs (cell with vacuum): from 84 s (24 atoms, 12 k-points) to 4.5 min (48 atoms, 6 k-points) on 16 vCPUs (Intel Xeon), summing to 16 min.", "Together these used 24 vCPU-hours and 6 s of an H100.", "These runs were for 7 cuts of its faces together."]}}